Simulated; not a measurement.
{"formula": "Tl2UBr6", "space_group": "P-1", "property": "effective masses", "method": {"name": "r²SCAN+rVV10 without spin–orbit coupling or phonons, as the bare bands' conductivity masses, averaged over each edge's carriers at 300 K", "program": "The DFT code and BoltzTraP2 26.3.1"}, "notes": ["A carrier's mass is the harmonic mean over directions.", "The distance to the next band is the least at one k-point, among the states within 0.1 eV of the edge.", "A density-of-states mass is that of one band with both spins which would hold as many carriers.", "The moments are held in their order, which a real crystal may have lost at 300 K. Another order, even of nearly the same energy, can halve or double a heavy mass.", "In reality an actinide's 5f bands are much changed by spin–orbit coupling and by correlation, which are left out, so the figures for any edge that is made of them are only a rough guide.", "Coordinates of k are in the reciprocal axes of the conventional cell.", "The remaining notes are on the crystal's structure and ground state.", "A partly filled 5f shell has several states in r²SCAN, and a calculation can end in one that is up to 0.1 eV per atom above the lowest, with another gap and another ranking of the magnetic orders. An order of the 5f electrons can distort a crystal far more here than it really does: in our tests it strained a cubic one by 3.5%.", "The ground state's moments on uranium are the spins alone, without the orbital moments that spin–orbit coupling brings. The real moments on uranium, and their order, may be quite different, or they may vanish.", "r²SCAN puts the filled 5f levels of uranium too high and the empty ones too low, so the real gap may be much wider than r²SCAN's, as it was by 1.5 to 2 eV in our tests of three dioxides.", "r²SCAN+rVV10 can choose the wrong magnetic order, or give one to a crystal that really has none."], "caution": "Some of these results are doubtful; see the notes after them.", "values": {"electron_mass_mₑ": 9.6, "electron_masses_by_direction_mₑ": {"at 16° from the normal to the bc plane": 7.7, "at 15° from the normal to the ab plane": 8.2, "at 16° from b": 17}, "electron_density_of_states_mass_mₑ": 5.7, "effective_density_of_conduction_states_at_300_K_per_cm3": 3.5e+20, "conduction_bottom_at": "zone-boundary point k = (0, 0, 0.5)", "distance_to_the_next_conduction_band_of_its_spin_eV": 0.0, "distance_to_the_conduction_bottom_of_the_other_spin_eV": 0.87, "hole_mass_mₑ": 9.0, "hole_masses_by_direction_mₑ": {"at 24° from the normal to the ab plane": 5.4, "at 15° from a": 8.5, "at 7° from [01−1]": 31}, "hole_density_of_states_mass_mₑ": 4.1, "effective_density_of_valence_states_at_300_K_per_cm3": 2.1e+20, "valence_top_at": "zone-boundary point k = (0, 0.5, −0.5)", "distance_to_the_next_valence_band_of_its_spin_eV": 0.06, "distance_to_the_valence_top_of_the_other_spin_eV": 1.46}, "structure": {"cell": {"a": 7.465, "b": 7.496, "c": 7.499, "alpha": 117.74, "beta": 90.79, "gamma": 119.56}, "sites": [["Tl", "2i", 0.2561, 0.5007, 0.7236], ["U", "1a", 0, 0, 0], ["Br", "2i", 0.1927, 0.9922, 0.6859], ["Br", "2i", 0.281, 0.9411, 0.1715], ["Br", "2i", 0.2941, 0.5042, 0.2781]], "relaxed_in": "r²SCAN+rVV10", "starting_structure": "a calculated one, made by putting other elements into a structure from the Materials Project or the Crystallography Open Database and relaxing it with the learned potential PET-OMat"}, "ground_state": {"method": "r²SCAN+rVV10", "program": "dft", "energy_above_hull_meV_per_atom": 7, "magnetic_order": "ferromagnetic", "kind_of_order_is_decided_in_this_method": false}, "notes_on_the_results": {"notes": ["HSE06 puts the conduction bottom at zone-boundary point k = (0.5, −0.5, 0), so the electrons' masses may differ from these.", "HSE06 puts the valence top at zone-boundary point k = (0, 0, 0.5), so the holes' masses may differ from these.", "The gap of these bands, 0.93 eV, is well under HSE06's, 2.95, so their edges may be other states than the real ones, or have other shapes.", "The remaining notes are on the crystal's structure and ground state.", "The crystal's relaxation began in space group R-3 with 9 atoms in the primitive cell, and didn't keep that symmetry.", "The crystal lies 7 meV per atom above another structure of this formula, one from Alexandria in space group P2_1/c.", "The magnetic order is undecided, since the lowest states are too close to rank with confidence. The spins lie 7.5 Å or more apart and hardly couple, so they would be paramagnetic at all but the lowest temperatures.", "The gap depends on the order: in r²SCAN+rVV10 and on the same k-points, another state, with opposed spins and no net moment, has a gap that is 0.07 eV wider."], "on_the_method": {"known_error": "We have no test on magnets or on bands as narrow as its electrons' and holes', whose masses depend strongly on the functional, and whose real carriers often hop as small polarons."}}, "run_times": {"this_property": ["r²SCAN+rVV10 single point with band energies, 5 runs (9 atoms, 5×5×5 k-mesh, spin-polarised): from 15 s (bands at 106 k-points) to 60 s (bands at 320 k-points) on 16 vCPUs, summing to 3.4 min.", "BoltzTraP2, band interpolation and Boltzmann transport (9 atoms, 5 bands, 377 irreducible k-points): 7 s on 4 vCPUs (AMD EPYC).", "Together these used 55 vCPU-minutes."]}}